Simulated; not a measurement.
{"formula": "SrY3Ag4", "space_group": "P4/mmm", "property": "plasma frequency and Fermi velocity", "method": {"name": "r²SCAN", "program": "The DFT code and BoltzTraP2 26.3.1", "known_error": "In our tests on 28 metals, its plasma frequencies missed the measured ones by 13% in the median and were mostly too high, most of all in the magnets Fe and FeSn, at 1.7 and 2.6 times the measured."}, "notes": ["BoltzTraP2 interpolated the bands from 655 irreducible k-points. The sums over the Fermi surface are at 300 K, without spin–orbit coupling. The plasma frequency is Drude's, unscreened. All electrons are taken to have one mean free path λ, which isn't calculated. Correlations that make electrons heavier are left out."], "structure": {"cell": {"a": 5.2, "c": 7.381}, "sites": [["Sr", "1a", 0, 0, 0], ["Y", "1b", 0, 0, 0.5], ["Y", "1c", 0.5, 0.5, 0], ["Y", "1d", 0.5, 0.5, 0.5], ["Ag", "4i", 0, 0.5, 0.27]], "relaxed_in": "r²SCAN", "starting_structure": "a calculated one from the Alexandria database"}, "values": {"plasma_frequency_eV": 4.63, "rms_fermi_velocity_1e5_m_per_s": 5.57, "resistivity_times_mean_free_path_1e-16_ohm_m2": 13.2, "lowest_plasma_frequency_eV": 4.61, "highest_plasma_frequency_eV": 4.64, "resistivity_times_mean_free_path_along_best_axis_1e-16_ohm_m2": 13.2, "resistivity_times_mean_free_path_along_worst_axis_1e-16_ohm_m2": 13.3}, "ground_state": {"method": "r²SCAN", "program": "dft", "energy_above_hull_meV_per_atom": 49, "magnetic_order": "none"}, "notes_on_the_results": {"notes": ["The plasma frequency is 4.64 eV in the ab plane and 4.61 along c, with a root mean square of 4.63. On their own k-mesh, these sums have 0.66 states per eV and atom at the Fermi level.", "The resistivity times λ is 13.2 × 10⁻¹⁶ Ω m² in the ab plane and 13.3 along c, with a harmonic mean of 13.2."]}, "run_times": {"this_property": ["r²SCAN single point with band energies, 2 runs (8 atoms, 216 k-points): 14 s (bands at 50 k-points) and 21 s (bands at 105 k-points) on 4 vCPUs (AMD EPYC).", "r²SCAN single point with band energies, 5 runs (8 atoms, 216 k-points): from 11 s (bands at 275 k-points) to 22 s (bands at 320 k-points) on 16 vCPUs (AMD EPYC), summing to 86 s.", "BoltzTraP2, band interpolation and Boltzmann transport, 4 runs (8 atoms, 6 bands): from 4 s (50 irreducible k-points) to 6 s (655 irreducible k-points) on 4 vCPUs (AMD EPYC), summing to 19 s.", "Together these used 27 vCPU-minutes."]}}